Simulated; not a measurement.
{"formula": "AgAl(SO4)2", "space_group": "C2/m", "property": "infrared spectrum", "method": {"name": "r²SCAN, from the harmonic vibrations at Γ and the Born charges", "program": "dft", "known_error": "In our tests of r²SCAN on 200 measured infrared and Raman lines of 41 crystals, half of the frequencies were within 1.6% and nine in ten within 7%, soft ones worst, but no intensity was compared with a measurement."}, "notes": ["By symmetry, the optical modes are 9Ag + 6Bg, seen in Raman spectra alone; and 7Au + 11Bu, seen in infrared spectra alone.", "Only a few kinds of bond are examined in naming a mode's motion, so it may also stretch others.", "The lines are at their harmonic, transverse frequencies. Stability away from Γ wasn't calculated. Intensities are areas, averaged over directions and for a mole of the formula as it's written. A relative one has the largest as 100, and is null where symmetry forbids the line. Brackets give the direction of the field that is absorbed. Only the main shares of the kinetic energy are given.", "The remaining notes are on the crystal's structure and ground state.", "r²SCAN puts Cu's and Ag's filled d levels too high, so such a compound's gap is typically 0.8 to 1.5 eV too narrow, and can close."], "caution": "Some of these results are doubtful; see the notes after them.", "values": {"infrared_active_lines": 18, "strongest_line_cm-1": 1051, "its_intensity_km_per_mol": 2086, "total_intensity_km_per_mol": 8410, "highest_polar_longitudinal_frequency_cm-1": 1303, "lines": [{"frequency_cm-1": 45, "symmetry": "Au (∥ b)", "relative_intensity": 1, "raman_active": false, "kinetic_energy": "Ag 66%, O 21%"}, {"frequency_cm-1": 64, "symmetry": "Bg", "relative_intensity": null, "raman_active": true, "kinetic_energy": "O 99%", "motion": "turns SO₄ groups"}, {"frequency_cm-1": 79, "symmetry": "Bu (⊥ b)", "relative_intensity": 1, "raman_active": false, "kinetic_energy": "Ag 66%, O 19%"}, {"frequency_cm-1": 110, "symmetry": "Bu (⊥ b)", "relative_intensity": 3, "raman_active": false, "kinetic_energy": "Ag 62%, O 27%"}, {"frequency_cm-1": 139, "symmetry": "Au (∥ b)", "relative_intensity": 0, "raman_active": false, "kinetic_energy": "O 97%", "motion": "turns SO₄ groups"}, {"frequency_cm-1": 164, "symmetry": "Ag", "relative_intensity": null, "raman_active": true, "kinetic_energy": "O 79%, S 21%"}, {"frequency_cm-1": 190, "symmetry": "Bg", "relative_intensity": null, "raman_active": true, "kinetic_energy": "O 73%, S 27%", "motion": "shifts SO₄ groups"}, {"frequency_cm-1": 191, "symmetry": "Ag", "relative_intensity": null, "raman_active": true, "kinetic_energy": "O 71%, S 29%", "motion": "shifts SO₄ groups"}, {"frequency_cm-1": 222, "symmetry": "Bu (⊥ b)", "relative_intensity": 1, "raman_active": false, "kinetic_energy": "O 87%", "motion": "turns SO₄ groups"}, {"frequency_cm-1": 246, "symmetry": "Au (∥ b)", "relative_intensity": 2, "raman_active": false, "kinetic_energy": "O 98%", "motion": "turns SO₄ groups"}, {"frequency_cm-1": 252, "symmetry": "Bg", "relative_intensity": null, "raman_active": true, "kinetic_energy": "O 99%", "motion": "turns SO₄ groups"}, {"frequency_cm-1": 338, "symmetry": "Ag", "relative_intensity": null, "raman_active": true, "kinetic_energy": "O 81%, S 19%"}, {"frequency_cm-1": 354, "symmetry": "Au (∥ b)", "relative_intensity": 43, "raman_active": false, "kinetic_energy": "Al 70%, O 30%", "motion": "stretches Al–O"}, {"frequency_cm-1": 379, "symmetry": "Bu (⊥ b)", "relative_intensity": 26, "raman_active": false, "kinetic_energy": "Al 70%, O 27%"}, {"frequency_cm-1": 457, "symmetry": "Bu (⊥ b)", "relative_intensity": 5, "raman_active": false, "kinetic_energy": "O 90%", "motion": "bends SO₄ groups"}, {"frequency_cm-1": 460, "symmetry": "Ag", "relative_intensity": null, "raman_active": true, "kinetic_energy": "O 100%", "motion": "bends SO₄ groups"}, {"frequency_cm-1": 488, "symmetry": "Au (∥ b)", "relative_intensity": 2, "raman_active": false, "kinetic_energy": "O 97%", "motion": "bends SO₄ groups"}, {"frequency_cm-1": 494, "symmetry": "Bg", "relative_intensity": null, "raman_active": true, "kinetic_energy": "O 99%", "motion": "bends SO₄ groups"}, {"frequency_cm-1": 496, "symmetry": "Bu (⊥ b)", "relative_intensity": 26, "raman_active": false, "kinetic_energy": "Al 78%, O 20%", "motion": "stretches Al–O"}, {"frequency_cm-1": 587, "symmetry": "Bu (⊥ b)", "relative_intensity": 9, "raman_active": false, "kinetic_energy": "O 73%, S 26%", "motion": "bends SO₄ groups"}, {"frequency_cm-1": 597, "symmetry": "Ag", "relative_intensity": null, "raman_active": true, "kinetic_energy": "O 74%, S 26%", "motion": "bends SO₄ groups"}, {"frequency_cm-1": 604, "symmetry": "Bg", "relative_intensity": null, "raman_active": true, "kinetic_energy": "O 71%, S 29%", "motion": "bends SO₄ groups"}, {"frequency_cm-1": 624, "symmetry": "Au (∥ b)", "relative_intensity": 0, "raman_active": false, "kinetic_energy": "O 60%, S 28%", "motion": "bends SO₄ groups"}, {"frequency_cm-1": 681, "symmetry": "Ag", "relative_intensity": null, "raman_active": true, "kinetic_energy": "O 80%, S 20%", "motion": "bends SO₄ groups"}, {"frequency_cm-1": 699, "symmetry": "Bu (⊥ b)", "relative_intensity": 12, "raman_active": false, "kinetic_energy": "O 61%, S 28%", "motion": "bends SO₄ groups"}, {"frequency_cm-1": 1014, "symmetry": "Bg", "relative_intensity": null, "raman_active": true, "kinetic_energy": "O 59%, S 41%", "motion": "stretches S–O antisymmetrically"}, {"frequency_cm-1": 1037, "symmetry": "Bu (⊥ b)", "relative_intensity": 19, "raman_active": false, "kinetic_energy": "O 90%", "motion": "stretches S–O"}, {"frequency_cm-1": 1041, "symmetry": "Ag", "relative_intensity": null, "raman_active": true, "kinetic_energy": "O 86%", "motion": "stretches S–O"}, {"frequency_cm-1": 1051, "symmetry": "Au (∥ b)", "relative_intensity": 100, "raman_active": false, "kinetic_energy": "O 57%, S 43%", "motion": "stretches S–O antisymmetrically"}, {"frequency_cm-1": 1107, "symmetry": "Ag", "relative_intensity": null, "raman_active": true, "kinetic_energy": "O 73%, S 27%", "motion": "stretches S–O"}, {"frequency_cm-1": 1129, "symmetry": "Bu (⊥ b)", "relative_intensity": 80, "raman_active": false, "kinetic_energy": "O 70%, S 30%", "motion": "stretches S–O antisymmetrically"}, {"frequency_cm-1": 1216, "symmetry": "Bu (⊥ b)", "relative_intensity": 72, "raman_active": false, "kinetic_energy": "O 58%, S 42%", "motion": "stretches S–O antisymmetrically"}, {"frequency_cm-1": 1291, "symmetry": "Ag", "relative_intensity": null, "raman_active": true, "kinetic_energy": "O 56%, S 44%", "motion": "stretches S–O antisymmetrically"}]}, "structure": {"cell": {"a": 7.917, "b": 5.048, "c": 7.249, "beta": 88.93}, "sites": [["Ag", "2a", 0, 0, 0], ["Al", "2c", 0, 0, 0.5], ["S", "4i", 0.3564, 0, 0.29], ["O", "4i", 0.2275, 0, 0.4394], ["O", "4i", 0.2888, 0, 0.1065], ["O", "8j", 0.0347, 0.2613, 0.6851]], "relaxed_in": "r²SCAN", "starting_structure": "a calculated one, made by putting other elements into a structure from the Materials Project or the Crystallography Open Database and relaxing it with the learned potential PET-OMat"}, "ground_state": {"method": "r²SCAN", "program": "dft", "energy_above_hull_meV_per_atom": 5, "magnetic_order": "none"}, "notes_on_the_results": {"notes": ["The second strongest line, at 1129 cm⁻¹, is 80% as strong as the strongest, so a small error could make them change places.", "The Born charges, as means over directions and each element's atoms, are 1.42 for Ag, 3.49 for Al, 3.77 for S and −1.56 for O. A line's dipole needn't follow from the mean Born charges, since their principal values run from −2.82 to −0.91 for O."]}, "run_times": {"this_property": ["r²SCAN DFPT Γ-point phonons, permittivity and Born charges with their ground state (12 atoms, 60 k-points, further k-points of its own for the field's response): 19 s on 16 vCPUs (AMD EPYC)."]}}